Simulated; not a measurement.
{"formula": "K2Sc2PuS6", "space_group": "C2/m", "property": "Bader charges", "method": {"name": "r²SCAN+rVV10, with Bader's analysis of the density", "program": "our DFT code", "known_error": "In our tests on over 100 crystals, our DFT code's and VASP's mean charges of an element differed by 0.01 e in the median, and by about 0.3 e at most, in perchlorates, where our DFT code's match a calculation with all the electrons."}, "notes": ["A Bader charge is not an oxidation state: in a salt it's usually smaller, and in an alloy it also counts how the atoms share the space.", "Our own script averages the atoms' charges, and gives any maximum of the density on a bond between two like atoms of a non-metal or metalloid to those atoms.", "The values leave out spin–orbit coupling.", "The remaining notes are on the crystal's structure and ground state.", "A partly filled 5f shell has several states in r²SCAN, and a calculation can end in one that is up to 0.1 eV per atom above the lowest, with another gap and another ranking of the magnetic orders.", "r²SCAN puts the filled 5f levels of plutonium too high and the empty ones too low, so the real gap may be much wider than r²SCAN's.", "r²SCAN+rVV10 can choose the wrong magnetic order, or give one to a crystal that really has none."], "caution": "The crystal's structure or ground state is in some doubt; see the notes after the results.", "values": {"mean_charges_e": {"K": 0.82, "Sc": 1.88, "Pu": 1.97, "S": -1.23}, "mean_basin_volumes_Å3": {"K": 21.5, "Sc": 10.2, "Pu": 18.4, "S": 32.1}}, "structure": {"cell": {"a": 6.597, "b": 11.556, "c": 7.71, "beta": 106.75}, "sites": [["K", "4g", 0, 0.1657, 0], ["Sc", "4h", 0, 0.3331, 0.5], ["Pu", "2c", 0, 0, 0.5], ["S", "4i", 0.2778, 0, 0.3068], ["S", "8j", 0.2336, 0.1718, 0.6923]], "relaxed_in": "r²SCAN+rVV10", "starting_structure": "a calculated one from the Alexandria database"}, "ground_state": {"method": "r²SCAN+rVV10", "program": "our DFT code", "energy_above_hull_meV_per_atom": 20, "magnetic_order": "ferromagnetic", "kind_of_order_is_decided_in_this_method": false}, "notes_on_the_results": {"notes": ["The basins leave out 3% of the cell, where the density is under 0.001 electrons per bohr³.", "The remaining notes are on the crystal's structure and ground state.", "The ground state's moments on plutonium are the spins alone, without the orbital moments that spin–orbit coupling brings. The real moments on plutonium, and their order, may be quite different, or they may vanish.", "The magnetic order is undecided, since the lowest states are too close to rank with confidence.", "The gap depends on the order: in r²SCAN+rVV10 and on the same k-points, another state, with opposed spins and no net moment, has a gap that is 0.16 eV wider.", "A distortion to a lower symmetry strains the crystal by up to 0.5% and shifts atoms by up to 0.01 Å, which is averaged out in the structure that is given."]}, "run_times": {"this_property": ["Our DFT code, r²SCAN+rVV10 single point with Bader charges (22 atoms, 90 k-points, spin-polarised): 1.9 min on 16 vCPUs (AMD EPYC)."]}}